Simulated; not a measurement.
{"formula": "NaLi3Zr2S6", "space_group": "C2/m", "property": "effective masses", "method": {"name": "r²SCAN without spin–orbit coupling or phonons, as the bare bands' conductivity masses, averaged over each edge's carriers at 300 K", "program": "The DFT code and BoltzTraP2 26.3.1", "known_error": "In our tests against HSE06 with spin–orbit coupling, r²SCAN's mean masses were 8% off for the electrons of 12 semiconductors and 13% off for the holes of nine, which were mostly too light."}, "notes": ["A carrier's mass is the harmonic mean over directions.", "The distance to the next band is the least at one k-point, among the states within 0.1 eV of the edge.", "Coordinates of k are in the reciprocal axes of the conventional cell.", "The remaining notes are on the crystal's structure and ground state.", "The gap in r²SCAN is typically 20 to 30% too narrow, by our tests."], "structure": {"cell": {"a": 16.221, "b": 3.728, "c": 7.66, "beta": 102.41}, "sites": [["Na", "2a", 0, 0, 0], ["Li", "2c", 0, 0, 0.5], ["Li", "4i", 0.3392, 0, 0.1697], ["Zr", "4i", 0.3443, 0, 0.6728], ["S", "4i", 0.1707, 0, 0.5721], ["S", "4i", 0.1763, 0, 0.1089], ["S", "4i", 0.4954, 0, 0.7317]], "relaxed_in": "r²SCAN", "starting_structure": "a calculated one from the Alexandria database"}, "values": {"electron_mass_mₑ": 0.74, "electron_masses_by_direction_mₑ": {"along b": 0.37, "along c": 0.79, "normal to the bc plane": 8.3}, "electron_density_of_states_mass_mₑ": 1.2, "effective_density_of_conduction_states_at_300_K_per_cm3": 3.1e+19, "conduction_bottom_at": "zone-boundary point k = (1, 0, 0)", "distance_to_the_next_conduction_band_eV": 0.3, "hole_mass_mₑ": 1.7, "hole_masses_by_direction_mₑ": {"at 13° from [10−1]": 0.93, "along b": 2.1, "at 27° from [101]": 5.7}, "hole_density_of_states_mass_mₑ": 5.2, "effective_density_of_valence_states_at_300_K_per_cm3": 3e+20, "valence_top_at": "near k = (0.73, 0.06, 0.41)", "distance_to_the_next_valence_band_eV": 0.01}, "ground_state": {"method": "r²SCAN", "program": "dft", "energy_above_hull_meV_per_atom": 42, "magnetic_order": "none"}, "run_times": {"this_property": ["r²SCAN single point with band energies, 5 runs (12 atoms, 36 k-points): from 7 s (bands at 80 k-points) to 13 s (bands at 320 k-points) on 16 vCPUs (Intel Xeon), summing to 52 s.", "r²SCAN single point with band energies (12 atoms, 36 k-points, bands at 1 k-point): 7 s on 4 vCPUs (Intel Xeon).", "BoltzTraP2, band interpolation and Boltzmann transport (12 atoms, 7 bands, 569 irreducible k-points): 6 s on 4 vCPUs (AMD EPYC).", "Together these used 15 vCPU-minutes."]}}